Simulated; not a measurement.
{"formula": "Zr2Co", "space_group": "Pnma", "property": "electric field gradients and quadrupole couplings", "method": {"name": "r²SCAN", "program": "dft", "known_error": "In our tests on 74 crystals, 83 quadrupole couplings of various elements lay typically 10% from the measured ones, and within 25% four times in five, though small ones can be far off."}, "notes": ["The gradients are for atoms at rest. Vzz is the tensor's principal value of largest size. A coupling is the size of eQVzz/h, for the isotope's tabulated quadrupole moment Q (Stone, IAEA, INDC(NDS)-0833, 2021). A site's number counts its element's sites in the structure's order.", "The remaining notes are on the crystal's structure and ground state.", "r²SCAN puts the magnetic metals Cr, Fe and Co too low in energy beside many of their compounds, so one that has been made can seem unstable, most of all where that element is among its competing phases."], "caution": "Some of these results are doubtful; see the notes after them.", "structure": {"cell": {"a": 6.414, "b": 4.433, "c": 7.833}, "sites": [["Zr", "4c", 0.0128, 0.25, 0.1694], ["Zr", "4c", 0.1474, 0.25, 0.5904], ["Co", "4c", 0.2469, 0.25, 0.919]], "relaxed_in": "r²SCAN", "starting_structure": "a calculated one from the Alexandria database"}, "values": {"sites": {"Zr1": {"Vzz_1e21_V_per_m2": -2.58, "asymmetry": 0.32, "isotope": "91Zr", "quadrupole_coupling_size_MHz": 11.0, "highest_NQR_line_MHz": 3.22}, "Zr2": {"Vzz_1e21_V_per_m2": 3.81, "asymmetry": 0.99, "isotope": "91Zr", "quadrupole_coupling_size_MHz": 16.2, "highest_NQR_line_MHz": 4.3}, "Co": {"Vzz_1e21_V_per_m2": 3.37, "asymmetry": 0.49, "Vzz_axis": "at 20° to its shortest bond (to Zr)", "isotope": "59Co", "quadrupole_coupling_size_MHz": 34.3, "highest_NQR_line_MHz": 7.15}}}, "ground_state": {"method": "r²SCAN", "program": "dft", "energy_above_hull_meV_per_atom": 41, "magnetic_order": "none"}, "notes_on_the_results": {"notes": ["By Löwdin's projections, Co's d orbitals hold 7.90 electrons, and dxy + dx²−y² − (dxz + dyz)/2 − dz² is +0.01, with z along the axis of Vzz. These counts move charge from anions to cations, so they compare only between sites with like neighbours, and to about 0.03 electron. A positive imbalance makes Vzz more positive, but uneven p orbitals, which aren't counted, often outweigh it.", "At Zr1 and Zr2, a coarser mesh of k-points may change the gradient by up to a quarter, or by 0.04 × 10²¹ V/m² where it is small.", "Where the asymmetry is near 1, Vzz's sign and axis say little."]}, "run_times": {"this_property": ["r²SCAN single point with electric field gradients, 2 runs (12 atoms): 23 s (420 k-points) and 34 s (840 k-points) on 16 vCPUs (Intel Xeon).", "r²SCAN single point (12 atoms, 420 k-points): 18 s on 16 vCPUs (Intel Xeon).", "Together these used 20 vCPU-minutes."]}}